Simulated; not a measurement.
{"formula": "V2Ni9Pd", "space_group": "P4/mmm", "property": "Bader charges", "method": {"name": "r²SCAN, with Bader's analysis of the density", "program": "our DFT code", "known_error": "In our tests on over 100 crystals, our DFT code's and VASP's mean charges of an element differed by 0.01 e in the median, and by about 0.3 e at most, in perchlorates, where our DFT code's match a calculation with all the electrons."}, "notes": ["Sites are numbered by element in the order of the structure's list, and are given only where an element's atoms differ by 0.05 e or more.", "A Bader charge is not an oxidation state: in a salt it's usually smaller, and in an alloy it also counts how the atoms share the space.", "Our own script averages the atoms' charges, and gives any maximum of the density on a bond between two like atoms of a non-metal or metalloid to those atoms.", "Electrons between the atoms, as in an electride, count as an atom's unless the density has a maximum there."], "caution": "The crystal's structure or ground state is in some doubt; see the notes after the results.", "values": {"mean_charges_e": {"V": 1.16, "Ni": -0.21, "Pd": -0.4}, "charges_of_unlike_sites_e": {"Ni1": 0.13, "Ni2": -0.36, "Ni3": -0.34, "Ni4": -0.16}, "mean_basin_volumes_Å3": {"V": 9.0, "Ni": 11.2, "Pd": 14.7}}, "structure": {"cell": {"a": 3.544, "c": 10.611}, "sites": [["V", "2g", 0, 0, 0.3298], ["Ni", "1c", 0.5, 0.5, 0], ["Ni", "2e", 0, 0.5, 0.5], ["Ni", "2h", 0.5, 0.5, 0.339], ["Ni", "4i", 0, 0.5, 0.1779], ["Pd", "1a", 0, 0, 0]], "relaxed_in": "r²SCAN", "starting_structure": "a calculated one from the Alexandria database"}, "ground_state": {"method": "r²SCAN", "program": "our DFT code", "energy_above_hull_meV_per_atom": 34, "magnetic_order": "antiferromagnetic"}, "notes_on_the_results": {"notes": ["The remaining notes are on the crystal's structure and ground state.", "Only some starts reach its moments, and DFT often gives such a metal moments that the real one lacks, so this one's may not be real."]}, "run_times": {"this_property": ["Our DFT code, r²SCAN single point with Bader charges (24 atoms, 384 k-points, spin-polarised): 93 s on 16 vCPUs (AMD EPYC)."]}}